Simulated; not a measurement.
{"formula": "Sr3In2P4", "space_group": "Pnnm", "property": "point defect", "of": {"defect": "In on P's site", "site": ["P", "4g", 0.2453, 0.8339, 0]}, "method": {"name": "DD-RSH-CAM supercell at one k-point, with the atoms held where r²SCAN+rVV10 left them after a search in PBEsol, and corrected for its size", "program": "VASP 6.6.1, with our DFT code for the band gap and the permittivities, and pydefect 0.10.1 for the correction"}, "notes": ["Charges from +4 to −2 were calculated, in a supercell of 72 atoms whose images lie 11.0 Å apart. There, at one mean-value k-point, away from Γ, VASP relaxed 26 defect structures with PBEsol, and then, with r²SCAN+rVV10, the best at each charge that the defect held. A relaxation stops, often at its first step in the second functional, once it is predicted to gain under 4 meV more in the first or 8 meV in the second, and that gain is counted. One that runs out of steps may have up to 50 meV left. The size correction (after Kumagai and Oba) uses a static permittivity of 14.8 to 17.5 by axis. Of two sites it is on the one that is lowest at a charge of −2, by 0.96 eV in PBEsol. Its other charges were started only there, and on another site its levels may differ."], "caution": "Some of these results are doubtful; see the notes after them.", "structure": {"cell": {"a": 6.849, "b": 16.289, "c": 4.297}, "sites": [["Sr", "2a", 0, 0, 0], ["Sr", "4g", 0.2883, 0.1985, 0], ["In", "4g", 0.1341, 0.4146, 0], ["P", "4g", 0.2388, 0.5676, 0], ["P", "4g", 0.2453, 0.8339, 0]], "relaxed_in": "r²SCAN+rVV10", "starting_structure": "a calculated one from the Materials Project"}, "values": {"host_band_gap_eV": 1.43, "stable_charges": null, "transition_levels": [{"charges": "+4/+3", "above_valence_band_eV": 0.11, "below_conduction_band_eV": 1.33}, {"charges": "+3/+1", "above_valence_band_eV": null, "below_conduction_band_eV": null}, {"charges": "+1/0", "above_valence_band_eV": 0.49, "below_conduction_band_eV": 0.94}, {"charges": "0/-1", "above_valence_band_eV": 0.81, "below_conduction_band_eV": 0.62}]}, "ground_state": {"method": "r²SCAN+rVV10", "program": "our DFT code", "energy_above_hull_meV_per_atom": 0, "magnetic_order": "none"}, "notes_on_the_results": {"notes": ["VASP then ran DD-RSH-CAM on seven of the defect's structures and on the perfect cell, with the atoms held. Those are the states that were stable in r²SCAN or might become so, and the hybrid hasn't tested any other charge. The valence-band top is the perfect cell's highest level, moved by r²SCAN's step from its k-point to the true top, and the gap of 1.4 eV is DD-RSH-CAM's by our DFT code. DD-RSH-CAM's share of exact exchange falls from 100% at short range to 12% at long range, which is the inverse of the crystal's electronic permittivity, and is half way between at 0.4 Å.", "At a charge of +2 it was run only without spin, between two states that have spin. So a lower state there may have been missed, and the level that skips it isn't settled.", "As the Fermi level rises through the gap, the defect's charge seems to go from +4 to +3, then +1, then 0, then −1. (+4/+3) lies 0.11 eV above the valence-band top and 1.33 eV below the conduction-band bottom. (+3/+1) isn't settled, and came out 0.14 eV above the valence-band top and 1.30 eV below the conduction-band bottom. It takes more than one electron at once, but there the charge +2 lies 0.10 eV higher, so near that a negative U isn't shown. (+1/0) lies 0.49 eV above the valence-band top and 0.94 eV below the conduction-band bottom. (0/−1) lies 0.81 eV above the valence-band top and 0.62 eV below the conduction-band bottom.", "Counting from the valence-band top, the study from r²SCAN+rVV10's energies, in HSE06's gap of 1.3 eV, has (+2/+1) at 0.01 eV; (+1/0) at 0.40 eV; (0/−1) at 0.73 eV. That puts (+2/+1) 1.32 eV, (+1/0) 0.93 eV and (0/−1) 0.60 eV below HSE06's conduction-band bottom.", "At a charge of −1, with one unpaired electron and 54% of the atoms' spin on one In, it has 2 In at 2.81 Å and 5 Sr at 3.12 to 3.51 Å, where P had 2 In at 2.65 Å and 5 Sr at 3.09 to 3.69 Å, and lies 0.3 Å off the site. At a charge of 0, with two unpaired electrons and 49% of the atoms' spin on one In, it has 2 In at 2.81 Å and 5 Sr at 3.22 to 3.69 Å, where P had 2 In at 2.65 Å and 5 Sr at 3.09 to 3.69 Å. At a charge of +1, with one unpaired electron and 46% of the atoms' spin on one In, it has 2 In at 2.82 Å and 5 Sr at 3.28 to 3.75 Å, where P had 2 In at 2.65 Å and 5 Sr at 3.09 to 3.69 Å. At a charge of +3, with one unpaired electron and 34% of the atoms' spin on one In, it has 3 P at 2.60 to 2.90 Å, 1 In at 3.00 Å and 2 Sr at 3.08 to 3.27 Å, where P had 2 In at 2.65 Å and 5 Sr at 3.09 to 3.69 Å (of which 3 Sr are now 3.46 to 5.42 Å away and 1 In is now 4.89 Å away), and lies 2.4 Å off the site. At a charge of +4, it has 3 P at 2.61 to 2.89 Å, 1 In at 3.02 Å and 2 Sr at 3.10 to 3.26 Å, where P had 2 In at 2.65 Å and 5 Sr at 3.09 to 3.69 Å (of which 3 Sr are now 3.45 to 5.42 Å away and 1 In is now 5.42 Å away), and lies 2.4 Å off the site.", "That near the valence-band top, and at so high a charge, (+4/+3) and (+3/+1) may not lie in the gap at all, given the error of the correction for the cell's size.", "No charge more positive than +4 was calculated, though it may reach one, so a level may be missing. Each charge's spin was chosen at a k-point that splits degenerate levels, and in PBEsol unless another came close there, so a higher one may be the true one. At a charge of +3 and +4 it has moved so far that it is really an interstitial beside a vacancy. Only the nearest neighbours are listed, so longer bonds may be left out.", "In r²SCAN another spin lay about as low at a charge of +2 and 0. The hybrid wasn't run with that spin, so such a charge may be more stable than it seems here.", "The remaining notes are on the crystal's structure and ground state.", "Learned potentials relaxed some other structures of this formula and put them higher, and DFT didn't calculate them, so one may still be lower.", "At its size, the gap in r²SCAN+rVV10 is typically 20 to 40% too narrow, by our tests, and can be under half the real one."], "on_the_method": {"known_error": "This sort of defect wasn't checked systematically, but donors' levels deeper than 0.1 eV were 0.4 eV from measured ones on average, and anion vacancies' 0.2 eV."}}, "run_times": {"this_property": ["Our DFT code, r²SCAN DFPT permittivity and Born charges with their ground state (18 atoms, 48 k-points, 234-point k-mesh for the density and further k-points of its own for the field's response): 2.6 min on 16 vCPUs (AMD EPYC).", "Our DFT code, RPA@r²SCAN dielectric matrix at one q-point with its ground state (18 atoms, 2 k-points, 2,000 empty bands, 150 eV screening cutoff): 87 s on 16 vCPUs (AMD EPYC).", "Our DFT code, DD-RSH-CAM single point (18 atoms, 30 k-points): 1.7 min on 32 vCPUs (AMD EPYC).", "Our DFT code, DD-RSH-CAM's screened stand-in single point with band energies (18 atoms, 30 k-points, bands at 1 k-point): 2.1 min on 32 vCPUs (AMD EPYC).", "Our DFT code, r²SCAN single point, 2 runs (18 atoms): 14 s (24 k-points) and 25 s (84 k-points) on 4 vCPUs (AMD EPYC).", "Our DFT code, r²SCAN single point with band energies (18 atoms, 24 k-points, bands at 44 k-points): 10 s on 16 vCPUs (AMD EPYC).", "Our DFT code, r²SCAN single point with band energies (18 atoms, 24 k-points, bands at 4 k-points): 10 s on 4 vCPUs (AMD EPYC).", "Our DFT code, HSE06 single point (18 atoms, 30 k-points): 86 s on 32 vCPUs (AMD EPYC).", "Our DFT code, r²SCAN single point with band energies (18 atoms, 64 k-points, bands at 4 k-points): 21 s on 4 vCPUs (AMD EPYC).", "Our DFT code, r²SCAN DFPT Γ-point phonons, permittivity and Born charges with their ground state (18 atoms, 48 k-points, 234-point k-mesh for the density and further k-points of its own for the field's response): 3.0 min on 16 vCPUs (AMD EPYC).", "pydefect, finite-size charge corrections, 36 runs: 2 to 3 s each on 4 vCPUs, summing to 80 s.", "Its runs, timed or not, include those on the perfect crystal, and the semilocal search for the defect's structures."]}}